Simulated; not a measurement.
{"formula": "MgFeAl9", "space_group": "P6_3/mmc", "property": "magnetic moments under pressure", "method": {"name": "r²SCAN, from cells of slightly less and more volume with the shape and atoms relaxed, at 0 K", "program": "dft", "known_error": "In our tests of r²SCAN on three strongly magnetic metals, the net moment's fall with pressure was within 12% of the measured one in two of them, but three times too small in YFe₂, and in 29 crystals whose d ln m/d ln V was 1 or more, another meta-GGA found no magnetic order in half, and typically differed by a factor of two in the rest."}, "notes": ["The remaining notes are on the crystal's structure and ground state.", "r²SCAN puts the magnetic metals Cr, Fe and Co too low in energy beside many of their compounds, so one that has been made can seem unstable, most of all where that element is among its competing phases.", "r²SCAN can give a metal moments that are too large, or that the real one lacks, and can choose the wrong order."], "caution": "Some of these results are doubtful; see the notes after them.", "structure": {"cell": {"a": 7.409, "c": 7.943}, "sites": [["Mg", "2b", 0, 0, 0.25], ["Fe", "2c", "1/3", "2/3", 0.25], ["Al", "6h", 0.5267, 0.0534, 0.25], ["Al", "12k", 0.2061, 0.4122, 0.0293]], "relaxed_in": "r²SCAN", "starting_structure": "a guess, made by putting other elements into a known structure and scaling its cell"}, "values": {"log_moment_slope_with_log_volume": 8.08, "hydrostatic_bulk_modulus_GPa": 75.9}, "ground_state": {"method": "r²SCAN", "program": "dft", "energy_above_hull_meV_per_atom": 90, "magnetic_order": "antiferromagnetic"}, "notes_on_the_results": {"notes": ["With 2% less and more volume (steps of 0.02 in ln V), and the shape and atoms relaxed, in the same magnetic order, the pressure changes by +1.60 and −1.44 GPa, which is a bulk modulus of 75.9 GPa. Each 1% of volume changes a by 0.39% and c by 0.21%.", "The integral of the spin density's size, which is 0.11 μB per atom, changes by −16.94% when squeezed and by +15.38% when stretched, so d ln m/d ln V is 8.08.", "In this method a strain lowers the structure's energy, so it is mechanically unstable, and these results are for it with its symmetry kept."]}, "run_times": {"this_property": ["r²SCAN relaxation in a fixed cell, 7 runs (22 atoms, 7×7×7 k-mesh, spin-polarised): from 23 s (1 step) to 95 s (4 steps) on 16 vCPUs, summing to 5.4 min."]}}